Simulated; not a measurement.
{"formula": "Sr3Fe3TaSi2O14", "space_group": "P321", "property": "magnetic ordering temperature, exchange couplings and magnons", "method": {"name": "r²SCAN+U (U = 2.5 eV on Fe) fit to collinear orders' energies, with a classical Monte Carlo", "program": "The DFT code and UppASD 6.0.2", "known_error": "On oxides and fluorides with a U it was mostly too low, and came within a quarter of the measured ordering temperature for 7 of 9 in our first test but only 1 of 11 in a second, where it gave 0.1 to 2 times the measured one, and it was far too high for a ferromagnetic iodide."}, "notes": ["These values belong to the calculated collinear order, which may well not be the real one, and another order would have others.", "The couplings are from the energies of collinear orders, with the relaxed crystal held. 11 runs were made, in cells of up to 46 atoms. The k-meshes have 16 to 36 points.", "The model leaves out anisotropy, which can hold a collinear order against a small gain.", "The Curie–Weiss temperature is much rougher than an ordering temperature, and can have the wrong sign where couplings compete.", "A coupling's neighbours are the number of such pairs that an atom of its first site has, on average.", "With the same couplings, quantum spins S would have mean-field and Curie–Weiss temperatures (S + 1)/S times as large as these classical ones.", "With a U the couplings and magnons may still be too strong. Classical spins order too low, which can hide that in the temperature.", "The values leave out spin–orbit coupling.", "The remaining notes are on the crystal's structure and ground state.", "In our tests on oxides, the gap in r²SCAN with a U missed measured ones by 0.5 eV on average, and was about as often too wide as too narrow.", "r²SCAN+U can choose the wrong magnetic order, or give one to a crystal that really has none."], "caution": "Some of these results are doubtful; see the notes after them.", "values": {"curie_temperature_K": null, "mean_field_temperature_K": null, "curie_weiss_temperature_K": -128, "model_keeps_the_order": false, "magnon_bandwidth_meV": null, "mean_spins_with_what_they_induce_μB": {"Fe": 5.0}, "chief_couplings": [{"pair": "Fe–Fe", "distance_Å": 3.58, "neighbours": 2, "spins": "67% opposed", "J_meV": -7.46}, {"pair": "Fe–Fe", "distance_Å": 5.15, "neighbours": 2, "spins": "parallel", "J_meV": -0.3}, {"pair": "Fe–Fe", "distance_Å": 5.52, "neighbours": 4, "spins": "67% opposed", "J_meV": -2.44}, {"pair": "Fe–Fe", "distance_Å": 6.27, "neighbours": 2, "spins": "67% opposed", "J_meV": -3.92}]}, "structure": {"cell": {"a": 8.324, "c": 5.15}, "sites": [["Sr", "3e", 0.4303, 0, 0], ["Fe", "3f", 0.7515, 0, 0.5], ["Ta", "1a", 0, 0, 0], ["Si", "2d", "1/3", "2/3", 0.4608], ["O", "2d", "1/3", "2/3", 0.7716], ["O", "6g", 0.0859, 0.2193, 0.7706], ["O", "6g", 0.1671, 0.6923, 0.3292]], "relaxed_in": "r²SCAN+U (U = 2.5 eV on Fe)", "starting_structure": "a calculated one from the Materials Cloud three-dimensional crystals database, as copied in the data set Massive Atomic Diversity"}, "ground_state": {"method": "r²SCAN+U", "program": "dft", "energy_above_hull_meV_per_atom": 10, "magnetic_order": "ferrimagnetic", "kind_of_order_is_decided_in_this_method": false}, "notes_on_the_results": {"notes": ["They are fitted to E = −Σ J e·e over pairs of unit vectors, so a positive J favours parallel spins. There are 4 couplings, out to 6.3 Å, which take in those of longer bonds. The fit misses the energies by 0.05 meV per spin, where those energies span 22 meV per spin.", "All of one atom's couplings add up to: Fe +10.2 meV. In such a sum each counts as positive where it favours this order. In the model, parallel spins lie 22 meV per spin above this order, with the structure held.", "Cooled in UppASD, the model ends in a spiral or canted state, 4.8 meV per spin below this order. That gain is 48.5% of the cooled state's energy. In that state the Fe–Fe pairs at 3.58 Å that are parallel in this order have a mean cosine of −0.50, and the Fe–Fe pairs at 6.27 Å that are parallel in this order have a mean cosine of −1.00.", "In a classical Monte Carlo (UppASD) the cooled state orders at 41 K, against 77 K in mean field. Since that state isn't the collinear order that was calculated, neither of its temperatures is given as a value. In a ferrimagnet the Curie–Weiss temperature describes only the susceptibility far above the transition, and says little about the transition itself.", "The remaining notes are on the crystal's structure and ground state.", "The magnetic order is undecided, since most of the net moment is that of Fe spins, alone or in chains or layers, on which the other spins' couplings largely cancel, and no order was obtained that differs only in that these alternate.", "A non-collinear magnetic order, of which none was calculated, is likely to be lower."]}, "run_times": {"this_property": ["r²SCAN+U single point, 2 runs (23 atoms, 36 k-points, spin-polarised): 44 to 53 s each on 4 vCPUs (AMD EPYC).", "r²SCAN+U single point, 9 runs (46 atoms, spin-polarised): from 21 s (18 k-points) to 59 s (16 k-points) on 16 vCPUs, summing to 5.2 min.", "UppASD, classical Heisenberg Monte Carlo temperature scan with the model's ground state (3 spins and 15 couplings per cell, supercells of some thousands of spins): 28 s on 16 vCPUs (Intel Xeon).", "Together these used 98 vCPU-minutes."]}}